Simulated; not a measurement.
{"formula": "NaOsO3", "space_group": "Pnma", "property": "dielectric response", "method": {"name": "r²SCAN finite displacements for the vibrations and the Born charges, by forces and Berry phases, and HSE06 perturbation theory for the electronic permittivity, at 0 K, in its magnetic order", "program": "dft", "known_error": "In our tests of this method on magnetic insulators in which HSE06 gave a value, most of them with a U, the electronic permittivity was typically 5% from the measured one (12 crystals, whose mean errors reached 10%), and the static one typically 7% (15, many measured at room temperature, whose mean errors reached 21%), but no tested crystal had a moment on a 4d or 5d metal."}, "notes": ["Perturbation theory here doesn't take r²SCAN with spin, so the electronic permittivity is HSE06's, on the same structure.", "The indices and the reflectance, at normal incidence, hold well below the gap and above the vibrations, and the polarisability is by Clausius and Mossotti's relation. A single permittivity is a mean over directions, and the single index and the reflectance follow from the mean electronic permittivity. The principal indices are listed lowest first, and the birefringence is their spread.", "Tensors have x along a and y in the plane of a and b, and a Born tensor is that of the atom at its site's listed position, with a row for each direction of the field. An element's sites are numbered in the structure's order.", "The listed frequencies are harmonic, at Γ and transverse, with each degenerate set given once. Stability away from Γ wasn't calculated.", "The values leave out spin–orbit coupling.", "The remaining notes are on the crystal's structure and ground state.", "A real form can lie above another if it is made at high pressure or temperature. DFT can also misrank two forms, as r²SCAN puts rutile above anatase, and hcp Co above bcc.", "With spin–orbit coupling a gap in r²SCAN is usually too narrow, so it needn't be nearer the real one than the gap without.", "The magnetic orders were compared without spin–orbit coupling, which is strong on Os, and can change which is lowest.", "r²SCAN can choose the wrong magnetic order, or give one to a crystal that really has none."], "caution": "Some of these results are doubtful; see the notes after them.", "structure": {"cell": {"a": 5.376, "b": 7.562, "c": 5.314}, "sites": [["Na", "4c", 0.0387, 0.25, 0.491], ["Os", "4a", 0, 0, 0], ["O", "4c", 0.4869, 0.25, 0.5813], ["O", "8d", 0.2087, 0.5413, 0.7071]], "relaxed_in": "r²SCAN", "starting_structure": "a calculated one from the Materials Project"}, "values": {"static_permittivity": 31.7, "electronic_permittivity": 9.2, "ionic_permittivity": 22.5, "refractive_index": 3.03, "principal_refractive_indices": [3.012, 3.024, 3.063], "birefringence": 0.051, "reflectance_below_the_gap": 0.254, "electronic_polarisability_Å3_per_formula_unit": 9.44, "static_permittivity_tensor": [[31.3, 0, 0], [0, 32.8, 0], [0, 0, 30.9]], "electronic_permittivity_tensor": [[9.38, 0, 0], [0, 9.15, 0], [0, 0, 9.07]], "born_charges_e": [{"site": "Na", "mean": 1.08, "tensor": [[1.08, 0, 0.1], [0, 1.09, 0], [0.04, 0, 1.05]]}, {"site": "Os", "mean": 9.0, "tensor": [[9.16, 0, -0.96], [-0.19, 9.05, -1.35], [1.0, 1.3, 8.8]]}, {"site": "O1", "mean": -3.36, "tensor": [[-1.33, 0, -0.14], [0, -7.04, 0], [0.13, 0, -1.71]]}, {"site": "O2", "mean": -3.36, "tensor": [[-4.46, 0.04, 2.73], [0.03, -1.55, 0.17], [2.7, 0.19, -4.07]]}], "infrared_active_frequencies_cm-1": [96, 154, 160, 184, 193, 200, 205, 242, 245, 252, 275, 285, 292, 294, 308, 310, 323, 364, 383, 404, 433, 577, 600, 612, 625], "permittivity_that_each_adds": [0.27, 0.02, 0.11, 0.0, 0.03, 0.34, 0.03, 0.01, 0.2, 1.29, 0.47, 4.96, 2.6, 1.36, 0.56, 3.14, 1.16, 0.17, 0.05, 0.04, 0.03, 0.11, 2.08, 1.8, 1.63], "other_optical_frequencies_cm-1": [97, 132, 151, 164, 166, 169, 180, 181, 197, 217, 220, 244, 244, 257, 281, 283, 301, 306, 321, 329, 399, 403, 412, 419, 571, 603, 736, 738, 745, 792, 800, 810], "highest_polar_longitudinal_frequency_cm-1": 829}, "ground_state": {"method": "r²SCAN", "program": "dft", "energy_above_hull_meV_per_atom": 7, "magnetic_order": "antiferromagnetic"}, "notes_on_the_results": {"notes": ["Of the 22.5 that the ions add to the mean permittivity, 4.96 comes from the vibration at 285 cm⁻¹ (kinetic energy 81% O and 19% Os), 3.14 from that at 310 cm⁻¹ (84% O) and 2.60 from that at 292 cm⁻¹ (73% O, 14% Na and 13% Os). The lowest vibration that adds 0.1 or more is at 96 cm⁻¹ (88% Os and 12% O), and adds 0.27. The polar vibrations' mean frequency, weighted by what each adds and taken over inverse squares, is 301 cm⁻¹.", "The lowest optical vibration's kinetic energy is 88% Os and 12% O, and the highest one's 100% O.", "Where the gap without exact exchange is narrow or closed, as it is here, HSE06's electronic permittivity can be far off.", "Whether it has a gap depends on its magnetic state, since it is a metal in at least one other that was tried.", "The structure's symmetry forbids piezoelectricity.", "For comparison, the crystal was relaxed again and calculated wholly in PBEsol, with a U of 2.5 eV on Os. Its volume there is 0.2% larger. Its gap on the k-mesh is then 0.67 eV. That gives a mean electronic permittivity of 16.09 and a static one of 34.3, with the lowest vibration at 95 cm⁻¹. That relaxation, and any run in PBEsol with phonons or Berry phases, count in this record's times, but not in its values.", "The remaining notes are on the crystal's structure and ground state.", "The crystal lies 7 meV per atom above another structure of this formula, one from our own calculations in space group P2_1/m.", "Without a U, the gap in r²SCAN of a compound with moments on an open d shell can be several times too narrow."]}, "run_times": {"this_property": ["r²SCAN finite-difference Γ-point phonons with their ground state (20 atoms, 200 k-points, spin-polarised): 12 min on 16 vCPUs (AMD EPYC).", "r²SCAN single point with Berry-phase polarisation, 18 runs (20 atoms, 245 k-points, spin-polarised): 16 to 48 s each on 16 vCPUs, summing to 11 min.", "HSE06 single point (20 atoms, 36 k-points, spin-polarised): 37 s on 16 vCPUs (AMD EPYC).", "HSE06 DFPT permittivity and Born charges with their ground state (20 atoms, 36 k-points, further k-points of its own for the field's response, spin-polarised): 12 min on 32 vCPUs (AMD EPYC).", "PBEsol+U single point (20 atoms, 54 k-points, spin-polarised): 16 s on 4 vCPUs (AMD EPYC).", "PBEsol+U single point, 2 runs (20 atoms, spin-polarised): 15 s (200 k-points) and 16 s (192 k-points) on 16 vCPUs (AMD EPYC).", "PBEsol+U relaxation (20 atoms, 96 k-points, spin-polarised, 5 steps): 15 s on 16 vCPUs (AMD EPYC).", "PBEsol+U single point with band energies, 3 runs (20 atoms, 200 k-points, spin-polarised): from 20 s (bands at 69 k-points) to 23 s (bands at 181 k-points) on 16 vCPUs (AMD EPYC), summing to 65 s.", "PBEsol+U DFPT Γ-point phonons, permittivity and Born charges with their ground state (20 atoms, 200 k-points, further k-points of its own for the field's response, spin-polarised): 5.7 min on 16 vCPUs (AMD EPYC).", "Together these used 15 vCPU-hours."]}}